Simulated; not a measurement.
{"formula": "NaB15", "space_group": "Imma", "property": "an insulator's quasiparticle gap, as photoemission measures it", "method": {"name": "G₀W₀, starting from the crystal as relaxed in HSE06", "program": "dft", "settings": {"start": "HSE06"}, "as_run": ["G₀W₀ from HSE06, by the DFT code, on the structure that HSE06 relaxed in the DFT code, with the screening's full dependence on frequency and without spin–orbit coupling or phonons."], "by_quantity": ["band gap, least direct gap: G₀W₀ from HSE06"], "in_general": "One step of many-body perturbation theory corrects a starting functional's band edges for screened exchange and correlation. Excitons, phonons and spin–orbit coupling, which usually lower absorption edges, are left out. Started from r²SCAN it averaged 0.1 eV above 24 simple solids' measured gaps, and started from HSE06 0.3, scattering by 0.2. From r²SCAN, shallow filled d levels left gaps too narrow, by 1.4 eV in CuCl and 0.5 in ZnO, probably partly because our basis is incomplete. The DFT code calculates the quasiparticle levels. Our own scripts extrapolate them in plane waves and k-points, interpolate the corrections onto the crystal's denser bands, and for heavy atoms may estimate spin–orbit coupling from its effect in r²SCAN."}, "notes": ["G₀W₀ from HSE06, by the DFT code, on the structure that HSE06 relaxed in the DFT code, with the screening's full dependence on frequency and without spin–orbit coupling or phonons."], "structure": {"cell": {"a": 5.828, "b": 10.246, "c": 8.39}, "sites": [["Na", "4e", 0, 0.25, 0.1615], ["B", "4e", 0, 0.25, 0.7546], ["B", "8h", 0, 0.1017, 0.6518], ["B", "8h", 0, 0.145, 0.8954], ["B", "8h", 0, 0.1648, 0.453], ["B", "16j", 0.1602, 0.0473, 0.3344], ["B", "16j", 0.247, 0.0813, 0.5361]], "relaxed_in": "HSE06", "starting_structure": "a calculated one from the Materials Project"}, "values": {"band_gap_by_G₀W₀_from_HSE06_in_eV": 0.87, "least_direct_gap_by_G₀W₀_from_HSE06_in_eV": 0.87, "excess_of_the_least_direct_gap_over_the_band_gap_by_G₀W₀_from_HSE06_in_eV": 0}, "notes_on_the_results": {"notes": ["Band gap by G₀W₀: 0.87 eV, direct, at the zone-boundary point k = (0, 1, 0). Here k is in the reciprocal axes of the conventional cell.", "In HSE06, G₀W₀'s two edge states lie 0.49 eV apart. With bare exact exchange in place of HSE06's exchange and correlation they would lie 5.6 eV apart, so screening takes back 4.8 eV. The quasiparticles' weights Z are 0.80 at the top and 0.81 at the bottom.", "Convergence: 32 k-points, with the screening and the empty bands cut off at 100 eV, give an unconverged 0.69 eV. Extrapolating the mesh, from 8 and 32 points, changes that by −0.01 eV. Extrapolating the basis, by runs with harder PAW files and cutoffs of up to 260 eV on a coarser mesh, and by a remainder that is fitted to higher cutoffs in small cells, changes it by +0.19 eV. The numerical error is about ±0.06 eV, mostly from the basis."], "on_the_method": {"caveats": ["The numerical error is about ±0.06 eV, mostly from the basis."], "uncertainty_of_the_calculation": {"band gap": "0.06 eV"}}}, "run_times": {"this_calculation": ["G₀W₀@HSE06 quasiparticle energies with their ground state, 2 runs (32 atoms, 623 bands, 100 eV screening cutoff): 52 s (4 k-points) and 87 s (2×2×2 k-mesh) on 4 vCPUs (Intel Xeon).", "G₀W₀@HSE06 quasiparticle energies with their ground state, 4 runs (32 atoms): from 36 s (4 k-points, 1,259 bands, 165 eV screening cutoff) to 87 s (4 k-points, 666 bands, 105 eV screening cutoff) on 16 vCPUs, summing to 4.3 min.", "r²SCAN single point with band energies (32 atoms, 192 k-points, bands at 3 k-points): 6 s on 16 vCPUs (AMD EPYC).", "Together these used 80 vCPU-minutes."]}}